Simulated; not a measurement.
{"formula": "LaYO2Se", "space_group": "P2_1/m", "property": "lattice thermal conductivity", "of": {"temperature_K": 600}, "method": {"name": "the phonons' Boltzmann equation with three-phonon, four-phonon and isotope scattering, and wave-like tunnelling between branches, on forces from r²SCAN", "program": "The DFT code, phono3py 4.13 and FourPhonon 1.3, with our own scripts for the force constants", "known_error": "In our test of r²SCAN near 300 K on 44 crystals that are bonded in three dimensions, it lay typically 13% above single crystals' measured values and 50% above polycrystals', and one in ten was off by a factor of 2."}, "notes": ["La and Y are ordered here on sites with like surroundings, over which a real sample may mix them at random. The conductivity is the ordered model's. Scattering by disorder is left out, so the disordered alloy's may be several times lower, above all where it mixes unlike masses.", "The conductivity is a mean over directions, for the perfect lattice as it is at 0 K, whether or not that survives to this temperature.", "The force constants were fitted to the forces in 142 randomly displaced supercells, with Born charges found by perturbation theory with r²SCAN.", "The strongest bonds set the cubic forces' share, which says little of a loosely held atom.", "The carriers' medians are weighted by the heat that each mode carries, and that of the free path needn't be the product of the other two. These medians follow whichever modes still carry the heat, so more scattering can raise them.", "The carriers' speed along a direction is only its part that way, and the figures that name no direction are of the mean.", "Branches are counted from the lowest at each wavevector.", "The phonons' mesh has 945 wavevectors, and a listed mode's share of the heat is that of all its equivalent wavevectors together. The modes nearest Γ also stand for the longer waves that the mesh misses, so their shares, and those of the lowest frequencies, depend on the mesh.", "Tunnelling between branches is in the conductivity, and is left out of the shares of the heat and of the medians.", "Wavevectors q are in the reciprocal axes of the conventional cell.", "The remaining notes are on the crystal's structure and ground state.", "The gap in r²SCAN is typically 20 to 30% too narrow, by our tests."], "structure": {"cell": {"a": 6.674, "b": 4.107, "c": 7.815, "beta": 108.38}, "sites": [["La", "2e", 0.1919, 0.25, 0.4282], ["Y", "2e", 0.1709, 0.25, 0.9204], ["O", "2e", 0.9855, 0.25, 0.6299], ["O", "2e", 0.9853, 0.25, 0.1117], ["Se", "2e", 0.549, 0.25, 0.2466]], "relaxed_in": "r²SCAN", "starting_structure": "a calculated one from the Alexandria database"}, "values": {"conductivity_W_per_m_K": 2.8, "conductivity_by_axis_W_per_m_K": {"a": 1.8, "b": 4.2, "c": 2.6}, "principal_conductivities_W_per_m_K": [1.7, 2.6, 4.2], "isotopically_pure_conductivity_W_per_m_K": 2.9, "conductivity_in_100_nm_grains_W_per_m_K": 2.3, "conductivity_by_axis_within_one_100_nm_grain_W_per_m_K": {"a": 1.4, "b": 3.6, "c": 2.1}, "frequency_below_which_heat_is_carried_in_100_nm_grains_cm-1": {"50%": 73, "90%": 377}, "percent_of_heat_by_the_lowest_three_branches_in_100_nm_grains": 57, "lattice_thermal_diffusivity_mm2_per_s": 1.4, "isochoric_heat_capacity_MJ_per_m3_K": 1.96, "heat_carriers": {"median_free_path_nm": 12, "median_speed_km_per_s": 2.5, "median_lifetime_ps": 4.6, "percent_of_heat_capacity_that_carries_half_the_heat": 1.9}, "heat_carriers_along_the_best_direction": {"median_speed_km_per_s": 2.0, "median_lifetime_ps": 3.4, "percent_of_heat_capacity_that_carries_half_the_heat": 2.7}, "heat_carriers_along_the_worst_direction": {"median_speed_km_per_s": 1.9, "median_lifetime_ps": 8.2, "percent_of_heat_capacity_that_carries_half_the_heat": 0.37}, "frequency_below_which_heat_is_carried_cm-1": {"50%": 58, "90%": 324}, "percent_of_heat_by_frequency_cm-1": {"0 to 50": 41, "50 to 100": 32, "100 to 150": 10, "150 to 200": 4, "200 to 250": 2, "250 to 300": 1, "300 to 350": 2, "350 to 400": 2, "400 to 450": 3, "over 450": 4}, "percent_of_heat_by_branch": {"1": 25, "2": 25, "3": 15, "4": 2, "5": 3, "6": 3, "7 to 30": 27}, "modes_that_carry_the_most_heat": [{"branch": 2, "at": "q = (0, 1/15, 1/7)", "equivalent_wavevectors": 4, "frequency_cm-1": 26, "speed_km_per_s": 3.1, "lifetime_ps": 50, "percent_of_heat": 2.8}, {"branch": 3, "at": "q = (1/9, 0, 0)", "equivalent_wavevectors": 2, "frequency_cm-1": 28, "speed_km_per_s": 4.7, "lifetime_ps": 30, "percent_of_heat": 2.1}, {"branch": 3, "at": "q = (0, 1/15, 0)", "equivalent_wavevectors": 2, "frequency_cm-1": 28, "speed_km_per_s": 4.9, "lifetime_ps": 27, "percent_of_heat": 1.9}, {"branch": 3, "at": "q = (0, 0, 1/7)", "equivalent_wavevectors": 2, "frequency_cm-1": 35, "speed_km_per_s": 5.4, "lifetime_ps": 17, "percent_of_heat": 1.8}, {"branch": 3, "at": "q = (1/9, 1/15, 0)", "equivalent_wavevectors": 4, "frequency_cm-1": 34, "speed_km_per_s": 4.2, "lifetime_ps": 15, "percent_of_heat": 1.4}, {"branch": 2, "at": "q = (0, 1/15, 0)", "equivalent_wavevectors": 2, "frequency_cm-1": 17, "speed_km_per_s": 3.1, "lifetime_ps": 40, "percent_of_heat": 1.1}, {"branch": 2, "at": "q = (1/9, 0, 1/7)", "equivalent_wavevectors": 2, "frequency_cm-1": 29, "speed_km_per_s": 2.9, "lifetime_ps": 55, "percent_of_heat": 1.1}, {"branch": 2, "at": "q = (1/9, 1/15, 0)", "equivalent_wavevectors": 4, "frequency_cm-1": 23, "speed_km_per_s": 2.8, "lifetime_ps": 23, "percent_of_heat": 1.0}], "heat_capacity_weighted_anharmonic_linewidth_percent_of_frequency": 3.8, "cubic_forces_at_classical_thermal_displacements_percent_of_harmonic": 19, "four_phonon_percent_of_heat_carrying_phonons_scattering": 14, "tunnelling_percent_of_conductivity": 10}, "ground_state": {"method": "r²SCAN", "program": "dft", "energy_above_hull_meV_per_atom": 16, "magnetic_order": "none"}, "notes_on_the_results": {"notes": ["The direction of the lowest principal value lies 5° from the normal to b and c.", "The conductivity would be 19% higher without four-phonon scattering, and 5% lower in the relaxation-time approximation.", "Our own correction for the longest sound waves, which phono3py's mesh samples poorly, gives 8% of the conductivity.", "The grains' walls are taken to scatter every phonon. The conductivity in grains includes 0.27 W/(m K) of tunnelling, which was calculated again with the walls' scattering added to the modes' widths. The values by axis within one grain include tunnelling.", "Tunnelling isn't calculated again for the mean values without four-phonon scattering and with one isotope of each element, but is held at 0.27 W/(m K).", "By the fitted force constants, the lowest optical mode at Γ is 66 cm⁻¹, moving the atoms mostly along b, with 75% of its kinetic energy on Se and 15% on Y; and the lowest mode of the waves that double the cell, at q = (1/2, 0, 0), is 28 cm⁻¹, moving the atoms mostly along b, with 44% of its kinetic energy on La, 31% on Y, 14% on Se and 11% on O. Under 40 cm⁻¹ the fit can be off by tens of cm⁻¹, and can hide a weak instability. A mode can be low because its atoms are heavy, so these shares needn't show which atom is held most loosely.", "A separate calculation of its harmonic spectrum, by frozen waves, found no imaginary mode at its own wavevectors."]}, "run_times": {"this_property": ["Drawing of randomly displaced supercells: 2 s on 4 vCPUs (AMD EPYC).", "r²SCAN single point, 126 runs: from 13 s (30 atoms, 4 k-points) to 38 s (40 atoms, 2×2×2 k-mesh) on 4 vCPUs (AMD EPYC), summing to 51 min.", "r²SCAN single point, 20 runs (50 atoms): from 10 s (6 k-points) to 16 s (2×2×2 k-mesh) on 16 vCPUs (AMD EPYC), summing to 4.4 min.", "r²SCAN DFPT permittivity and Born charges with their ground state (10 atoms, 50 k-points, further k-points of its own for the field's response): 30 s on 16 vCPUs (AMD EPYC).", "phono3py and FourPhonon, phonon Boltzmann transport with three-phonon scattering and randomly sampled four-phonon processes, after a fit of force constants to given forces (10 atoms, 945 three-phonon q-points): 6.1 min on 16 vCPUs (Intel Xeon).", "Together these used 6.3 vCPU-hours."]}}